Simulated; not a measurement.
{"formula": "ZnSnBi2", "space_group": "I-42d", "property": "surface energy and work function", "of": {"face": "(1 1 0)", "termination": "Bi, with ZnSn at 0.13 Å beneath it as cut"}, "method": {"name": "r²SCAN+rVV10 on a slab", "program": "dft", "known_error": "In our r²SCAN tests, work functions were 0.2 eV too low on average and up to 0.7 (37 faces of 16 crystals), and five elements' mean surface energies within 21% of measurement; compounds' are untested."}, "notes": ["The surface stress is rough: in our test on one face of a metal, it went from 0.8 to 1.9 N/m with the mesh and the thickness.", "The cut breaks 3.4 Sn–Bi (2.92 Å) and 3.4 Zn–Bi (2.71 Å) bonds per nm², for the two new faces together.", "The slab is bare and stoichiometric. A learned potential (PET-OMat) chose its cut and starting positions, from which r²SCAN+rVV10 relaxed it. A reconstruction may have been missed, and no other thickness was tried.", "The values leave out spin–orbit coupling."], "caution": "The crystal's structure or ground state is in some doubt; see the notes after the results.", "structure": {"cell": {"a": 6.465, "c": 13.042}, "sites": [["Zn", "4a", 0, 0, 0], ["Sn", "4b", 0, 0, 0.5], ["Bi", "8d", 0.2218, 0.25, 0.125]], "relaxed_in": "r²SCAN+rVV10", "starting_structure": "a calculated one from the Alexandria database", "slab": {"atoms": 24, "thickness_A": 13.7, "surface_cell": {"a": 7.96, "b": 7.96, "gamma": 109.9}}}, "values": {"surface_energy_J_per_m2": 0.52, "work_function_eV": 4.35, "tensile_surface_stress_averaged_over_directions_N_per_m": 0.6, "outer_atoms_move_out_from_slab_middle_A": {"Bi": 0.06}}, "ground_state": {"method": "r²SCAN+rVV10", "program": "dft", "energy_above_hull_meV_per_atom": 76, "magnetic_order": "none"}, "notes_on_the_results": {"notes": ["The remaining notes are on the crystal's structure and ground state.", "The ground state's bands, in r²SCAN+rVV10, touch or overlap only slightly, and that functional can close a real gap.", "Spin–orbit coupling takes the ground state's density of states at the Fermi level from 0.05 to 0.12 per eV per atom."]}, "run_times": {"this_property": ["The learned potential PET-OMat, first guess at the structure, which DFT may not use (8 atoms): 8 s on 4 vCPUs (Intel Xeon).", "The learned potential PET-OMat, screening and relaxations of candidate slabs, 4 runs (at most 112 atoms): from 31 s (1 face) to 4.1 min (13 faces) on 16 vCPUs, summing to 6.7 min.", "r²SCAN+rVV10 relaxation in a fixed cell, 5 runs (cell with vacuum): from 66 s (16 atoms, 36 k-points, 6 steps) to 6.2 min (48 atoms, 18 k-points, 7 steps) on 16 vCPUs, summing to 12 min.", "r²SCAN+rVV10 relaxation in a fixed cell, 2 runs (cell with vacuum): 7 s (32 atoms, 16 k-points, 7 steps) and 8 s (48 atoms, 15 k-points, 6 steps) on one H100 GPU.", "r²SCAN+rVV10 single point, 3 runs: from 48 s (8 atoms, 735 k-points) to 3.6 min (24 atoms, 49 k-points, cell with vacuum) on 4 vCPUs, summing to 7.5 min.", "r²SCAN+rVV10 single point, 11 runs: from 31 s (16 atoms, 360 k-points) to 3.5 min (48 atoms, 35 k-points, cell with vacuum) on 16 vCPUs, summing to 20 min.", "r²SCAN+rVV10 single point with band energies, 2 runs (32 atoms, bands at 14 k-points, cell with vacuum): 1.9 min (45 k-points) and 3.0 min (36 k-points) on 16 vCPUs (Intel Xeon).", "Together these used 12 vCPU-hours and 16 s of an H100.", "These runs were for 7 cuts of its faces together."]}}